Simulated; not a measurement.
{"formula": "Y3Al5O12", "space_group": "Ia-3d", "property": "the elastic constants, and the bulk, shear and Young's moduli", "method": {"name": "small strains, starting from the crystal as relaxed in r²SCAN+rVV10", "program": "our DFT code", "run_in": "r²SCAN+rVV10", "as_run": ["Our DFT code strained the relaxed crystal, in r²SCAN+rVV10."], "in_general": "The cell is strained slightly along each independent direction, its atoms are relaxed, and the elastic constants are read from the stresses, in the ground state's own method and magnetic order. The moduli are Hill's means for a dense polycrystal at 0 K. They say how a perfect crystal gives at first, and nothing of when it yields or breaks. Our DFT code, VASP or ABINIT gives the forces and stresses, and our own scripts fit the constants to them. Outside our DFT code they also relax the atoms, and they correct VASP's stress for its cutoff."}, "notes": ["Our DFT code strained the relaxed crystal, in r²SCAN+rVV10."], "structure": {"cell": {"a": 11.984}, "sites": [["Y", "24c", 0.125, 0, 0.25], ["Al", "16a", 0, 0, 0], ["Al", "24d", 0.375, 0, 0.25], ["O", "96h", 0.0308, 0.0507, 0.6488]], "relaxed_in": "r²SCAN+rVV10", "starting_structure": "a measured one from the Crystallography Open Database"}, "values": {"bulk_modulus_in_GPa": 191, "shear_modulus_in_GPa": 114, "Young's_modulus_in_GPa": 286}, "notes_on_the_results": {"notes": ["Elastic constants in GPa (atoms relaxed under strains of about 1%): C₁₁ = 342, C₁₂ = 115, C₄₄ = 115.", "A polycrystal, by Hill's mean: bulk modulus 191 GPa, shear modulus 114 GPa, Young's modulus 286 GPa, Poisson's ratio 0.25."]}, "run_times": {"this_calculation": ["Our DFT code, r²SCAN+rVV10 relaxation in a fixed cell for the elastic constants, 2 runs (80 atoms, 3×3×3 k-mesh, 5 steps): 47 s each on 16 vCPUs (AMD EPYC)."]}}